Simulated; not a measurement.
{"film": "Mo", "face": "Mo(111)", "precursor": "Mo(CO)6", "co_reactants": ["H2O"], "about": "A calculated cycle of thermal atomic layer deposition (ALD), in growth on one face of the film itself, so it says nothing of nucleation on another material. Its values are calculated, and use a measurement only where they say so. The precursor and the process may never have been tried, and volatility wasn't calculated. * marks an adsorbed species, (g) a gas and (s) a solid. Formulas show which atoms are joined, and no multiple bonds.", "caveat": "In rev-vdW-DF2's tests of this slab with Cl, CO and an adatom, a finer k-mesh than the energies' moved an energy of adsorption by up to 0.03 eV (1.5%), a wider cell (where the site was the same) by 0.010 eV (0.6%), and more held layers by 0.06 eV (3.7%), where the percentages are of those energies' mean size.", "series": ["Thermal ALD on Mo(111) with H2O, in which the metal's precursor changes", "Thermal ALD on Mo(111) from Mo(CO)6, in which the co-reactant changes", "Thermal ALD from Mo(CO)6 and H2O, in which the film or its face changes"], "conditions": "Mo(CO)6 at 10 Pa for 2 s, then H2O at 100 Pa for 10 s, each followed by 5 s in vacuum.", "method": {"slab": "The slab was cut from the crystal at rev-vdW-DF2's lattice (a = 3.149 Å), and is 9.7 Å thick, with its lowest 50% of atoms held. In rev-vdW-DF2 its surface energy is 8% above that of the lowest face that was tried, (110).", "dft": "Plane-wave PAW DFT in our DFT code. Each adsorbed fragment and each step was calculated alone on a slab about 11 to 14 Å wide. Learned potentials proposed poses and paths, and rev-vdW-DF2 gave the structures and the adsorbates' harmonic vibrations. r²SCAN+rVV10, optB88-vdW and RPBE are single points on those. optB88-vdW is close kin to rev-vdW-DF2, so their agreement shows little. RPBE has no dispersion, and can leave a molecule unbound on those structures, which acts as a false barrier to its landing, so its kinetics means little for bulky precursors.", "network": "The steps were listed by rule: the loss of each ligand, the scissions of small fragments, chosen transfers of H and of ligands, and the ways to volatile products. A step outside that list may be faster. A metal complex or silane that any of our cycles doses is taken only in the pose in which it lands, even where a step makes it on the face. Some have a form that is lower by 0.2 to about 2 eV, so such a step can be far too slow. No step here joins C* to C2*, which can matter. ", "rates": "Harmonic transition-state theory, on the adsorbates' own modes less a saddle's lowest, with those under 50 cm⁻¹ raised to that, and ideal gases with their full entropy. There's no tunnelling, and equivalent paths count once. Diffusion and a molecule's landing in its adsorbed state are assumed to have no barrier. An atom joins or leaves a solid, with no barrier, as a bare adatom. On a flat face a lone one usually lies well above the solid, so the last ligand may leave more easily at a real step or island. A metal atom can also do so with one of the face's O, as at a kink, and in a further run with one halogen. Either can give etching, which may or may not be real. Where DFT's layers of a compound film's own elements, or of Al or Zn, gather into islands, atoms also pass straight between those and the solids, which can speed etching as well as growth, though a step's values are a lone adatom's. Other atoms first have to leave theirs.", "simulation": "Our own mean-field rate equations, with 15 sites a nm² and nothing fitted to measurements, ran from the clean face for up to 100 cycles. Residues can go on building up for thousands, so even a growth that isn't marked as still changing may later fall, or stop. By-products never return, one with a metal, Si or B but no C or H leaves no faster than its vapour pressure in that functional allows (where it isn't also a reactant, and the calculated solids and 100 Pa of O2 can make it up; RPBE's is often many powers of ten above the others', and can give false etching), and the face keeps its structure. In a cycle, residues stay on top and block the face, and a solid that their chemical potentials favour is only noted. The precursor was also run by itself, on the steps that all its cycles on this face share, and once more with its metal's carbides, nitrides, oxides and phosphides free to grow and one atomic layer of the film within reach. Any carbon of its own can also become graphite, with no barrier, in a third such run, and in no other. In those three its own O, and its N except on a nitride, are crowded as its other fragments are. No other solid has a surface of its own, so the model can miss the growth of an oxide that ends a real window. The cycles ended sooner only where they repeated exactly, or were very slow to integrate. Any others are marked as still changing if their deposit varied by over 5% plus 0.005 atoms a nm² in the last 30, unless they swing. A swing's mean can depend on the time steps. Bare foreign adatoms that are under 1e-20 a site name no solid, unless the face also holds islands of them, or bare carbon chains.", "crowding": "A fragment's binding weakens as in DFT's layers of it, or of one with the same two or more atoms other than H, and steeply beyond the densest, which a small cell can make too sharp for a large ligand. Any other, and NH3, is raised by the layer's spreading pressure times its van der Waals footprint, and if it's volatile by at most its binding. Any attraction in DFT's layers is left out, unless single atoms gather into islands. A gas with a calculated vapour pressure counts as volatile above 1e-4 Pa, a sharp switch that can itself start or stop the growth. Only this cycle's own layers lend their curves, so another cycle on this face may crowd the same fragment differently. A molecule that may lie on top of the layer takes almost no room, so one that evaporates slowly can pile up past a layer. A metal complex's saddle is raised as its reactants are, and any other by the mean of its two sides. There are no hydrogen bonds between unlike species, so NH3 and H2O are hindered too much. In 5678 of our rev-vdW-DF2 calculations of a fragment or a saddle in a layer of another, made after this rule was chosen, the mean rise was 0.52 eV, and 0.80 eV by this rule, whose mean error was 0.50 eV (77% of the rises' mean size). 40% of those layers were of O, CO, Cl or F, and 75% on pure metals. A full layer can jam, since a step's products need their whole size in it, which can give a false lack of growth. Growth can be very sensitive to those sizes: making one residue 7% smaller cut one cycle's a hundredfold, and giving fragments that differ only in H their own sizes, in place of one, moved some onsets by over 200 K, in several functionals alike. The model also assumes that H crowds only H, that bare metal atoms crowd only each other, that a co-reactant's own O, N, halogen, Si, B, Al or Zn species crowd only each other (but for O beside a halide or oxide precursor), and that all the rest crowd each other. In DFT's layers those groups do crowd each other. The assumption stands in for a real layer's defects and for reactions on top of it, so the groups' amounts can add up to more than a real face holds. One further run has a single group."}, "checks_against_measurements": ["This model missed our pass mark against published processes (70% of each outcome right, and temperatures within 50 K, better than guessing their median and 75% in order). So did an earlier version, whose cases guided its changes. It ran at its own doses, on flat faces, and is fitted to no case, but wasn't built blind to any. Growth counted, self-limited or not, at any temperature that the paper tried, unless one foreign solid stayed favoured. The figures are rev-vdW-DF2's. Its new cases are too few for a pass. Of 6 processes that grew the metal, it grew it in 3, but all of those are just old cases with one more dose. In 6 that grew an oxide or a nitride, it grew no metal, but nothing else either. For 7 precursors, its temperatures of decomposition were a mean 219 K from the published ones (42% of the absolute temperature; +162 K with its sign), or 120 K (23%; +40 K) if their carbon can become graphite, against 85 K for guessing their median. Many of the published ones are only upper bounds, and one is disputed. On the old cases, which are no test of the changes, it grew the metal in 19 of the 24 that did (RPBE in 4, and rev-vdW-DF2 in 2 if every adsorbate crowds every other), and wrongly in 3 of the 11 that didn't. It was off by 78 K (16%; +58 K) in 18 lowest reported temperatures of growth, against 47 K for guessing, and by 267 K (50%; +255 K) in 8 of decomposition, or 126 K (24%; +37 K) with graphite, against 86 K. Temperatures outside 50 to 650 °C count as those ends, and without graphite 9 of the 15 precursors didn't decompose below 650 °C. Most of the processes that grew the metal burn the ligands of Ru, Rh or Ir, and none confirms the model's growth from a chloride, or of a silicide or an aluminide.", "The model also missed our pass mark on published processes for Co, Cu, Ni, Pt, W and four nitrides, with no silicide or aluminide among them. They were listed beforehand, but the model was then changed after runs on closely related cycles, and a few weren't calculated. In rev-vdW-DF2 it grew the metal in 13 of 15 that did (7 if every adsorbate crowds every other, and 4 in RPBE), though two of those were only a Cu precursor's own decomposition. The count stayed at 13 until more of nitrogen's steps were added, which made it 14, but that came after these results had been seen, so the gain is no test. It grew the metal in just 2 of 12 more that had been set aside as poorer tests. It grew a conducting nitride in 2 of 10 that did, and only from 450 °C. Of 28 that gave an oxide, another nitride or nothing, it wrongly grew the conductor in 11 (4 with that crowding), and nothing in 14. With O₂ or O₃ as the only co-reactant, all 12 processes of Co, Cu, Ni and W really gave oxides, but it gave the metal in 7. It was off by a mean 122 K (23% of the absolute temperature; +89 K with its sign) in 11 lowest reported temperatures of growth, most of all on the nitrides, against 79 K for guessing their median. In 11 temperatures of decomposition, many only bounds and none on Cu or Ni, it was off by 264 K (51%; +264 K), or 135 K (26%; +84 K) with graphite, against 66 K. Those figures count as 650 °C the 2 that didn't grow below that, and the 7 that didn't decompose (1 with graphite).", "Against the tabulated enthalpies of 26 whole reactions of 12 precursors (halides, carbonyls and RuO₄), for each molecule of precursor, the mean absolute error was 1.57 eV (47% of the mean size) in rev-vdW-DF2, 1.59 (47%) in r²SCAN+rVV10, 1.94 (57%) in optB88-vdW and 1.76 (52%) in RPBE. Every one was too far uphill in every method, so the methods' spread doesn't show this error. VASP repeated three of them in all but RPBE, and was a further 0.05 to 0.36 eV uphill (2% to 13% of the error). In rev-vdW-DF2, 93 differences between them of over 0.3 eV (5.1 on average) were 15% off, and 95% had the right sign. So rev-vdW-DF2 missed our pass mark (0.5 eV and 15%). For 3 that burn two precursors' ligands, the mean absolute error was 5.53 eV (8.9% of the mean size) in rev-vdW-DF2, 4.46 (7.1%) in r²SCAN+rVV10, 5.67 (9.1%) in optB88-vdW and 4.88 (7.8%) in RPBE. So rev-vdW-DF2 missed our pass mark (the same).", "Against 15 barriers of small molecules on Ru, Rh, Ir and NiAl, derived from measurements (three are those of functionals that match molecular beams, one of them RPBE), the mean absolute error was 0.41 eV (46% of the mean size) in rev-vdW-DF2, 0.50 (55%) in r²SCAN+rVV10, 0.35 (39%) in optB88-vdW and 0.16 (18%) in RPBE. On average rev-vdW-DF2 put the 7 from the gas 0.56 eV (77%) too low, the 5 splittings on the surface 0.29 eV (31%) too low and the 3 recombinations 0.28 eV (22%) too high. In rev-vdW-DF2, 29 differences between them of over 0.2 eV (0.87 on average) were 58% off, and 86% had the right sign. So rev-vdW-DF2 missed our pass mark (0.2 eV and 25%, with differences under 50% off and 85% right in sign). RPBE met it. Trends between faces are barely tested. No measured case had a halogen, a precursor or a large ligand, or was on Mo or a silicide.", "Against 9 binding energies of H, O and small molecules on Ru, Rh and Ir, derived from measurements, the mean absolute error was 0.33 eV (29% of the mean size) in rev-vdW-DF2, 0.49 (43%) in r²SCAN+rVV10, 0.33 (29%) in optB88-vdW and 0.29 (25%) in RPBE. In rev-vdW-DF2, all of them were too strong. RPBE's error is mostly that of NH₃ and two alkanes, which it binds too weakly or not at all. In rev-vdW-DF2, 7 differences between them of over 0.2 eV (0.61 on average) were 25% off, and 100% had the right sign. So rev-vdW-DF2 missed our pass mark (0.2 eV and 25%, with differences under 50% off and 85% right in sign). Trends between faces are barely tested. No measured case had a halogen, a precursor or a large ligand, or was on Mo or a compound."], "this_network": {"fragments": 39, "steps": {"with a saddle": 59, "dropped, since a fragment of theirs falls apart by itself": 1}, "layers": 10}, "how_steps_are_given": "Each functional's list is the reaction energy and the barrier (electronic, in eV), and log10 of the rate constant per second at 200, 300 and 400 °C. All are for the bare face, and count from reactants that lie apart, so crowding changes them. A rate is the constant times each reactant's coverage, and a landing's is for one site at its dose's pressure. The bonds and the prefactor are rev-vdW-DF2's, and the prefactor goes with the electronic barrier at 300 °C. The lists of fastest steps rank only scissions, chosen transfers and desorption, and not additions or most other reverse steps, which may be faster.", "cycle": {"simulation": "rev-vdW-DF2's at 75 °C", "outcome": "unlimited growth, with solid MoC favoured", "its last cycle's balance for each Mo atom, to two figures, without traces but with side reactions, which an endless supply of gas can make huge": "Mo(CO)6(g) + 3 H2O(g) → Mo(s) + 3 CO2(g) + 3 CO(g) + 3 H2(g)", "route": "One closed route along that cycle's net flows, for one unit of Mo. Others run beside it, so its net reaction needn't be the balance.", "net": {"reaction": "Mo(CO)6(g) + 6 H2O(g) → Mo(s) + 6 CO2(g) + 6 H2(g)", "electronic energy, and free energy at 200, 300 and 400 °C with each gas at 1 bar, in eV": {"rev-vdW-DF2": [0.47, -2.82, -3.3, -3.78], "r²SCAN+rVV10": [0.78, -2.5, -2.98, -3.47], "optB88-vdW": [0.5, -2.79, -3.26, -3.75], "RPBE": [0.35, -2.94, -3.41, -3.9]}, "agreement": "The functionals agree on the sign at 300 °C, where they differ by up to 0.43 eV, or 13% of its mean size.", "by_other_methods": {"about": "Enthalpy at 298 K, partly from measurement. The gases and the solid's free atoms are in each method, in Gaussians, with rev-vdW-DF2's vibrations. The atoms condense by their elements' measured enthalpies of sublimation (CRC Handbook, 2000), and a compound forms from its elements in rev-vdW-DF2. It has no spin–orbit coupling, whose lowering of a heavy atom would put deposition further downhill. No rate or simulation uses it. Against the tabulated enthalpies of 12 reductions of gaseous halides and oxides by H₂, the mean absolute error was 0.46 eV (20% of the mean size) in ωB97M-V, 0.55 (23%) in ωB97M(2) and 0.35 (15%) in CCSD(T). So ωB97M-V missed our pass mark (0.5 eV and 15%). On the 26 reactions by which the slabs' methods were checked, the mean absolute error was 0.72 eV (21% of the mean size) in ωB97M-V, 0.85 (25%) in ωB97M(2) and 0.32 (9.4%) in CCSD(T). On the 3 that burn ligands, the mean absolute error was 1.68 eV (2.7% of the mean size) in ωB97M-V, 1.68 (2.7%) in ωB97M(2) and 0.32 (2.1%) in CCSD(T) (on the 1 that gave a value). No scored case had Rh or Ir.", "enthalpy_at_25_°C_eV": {"CCSD(T)": 0.41, "ωB97M-V": -0.28, "ωB97M(2)": 0.38}}}, "doses": [{"dose": "Mo(CO)6", "sum": "Mo(CO)6(g) + 6 O* → Mo(s) + 6 CO2(g)", "steps": [{"step": "Mo(CO)6(g) → Mo(CO)6*", "rev-vdW-DF2": [-4.41, 0.0, 3.7, 3.7, 3.6], "r²SCAN+rVV10": [-5.01, 0.0, 3.7, 3.7, 3.6], "optB88-vdW": [-4.12, 0.0, 3.7, 3.7, 3.6], "RPBE": [-1.82, 0.0, 3.7, 3.7, 3.6]}, {"step": "Mo(CO)6* → Mo(CO)5* + CO*", "rev-vdW-DF2": [-1.07, 0.09, 11.8, 11.9, 12.0], "r²SCAN+rVV10": [-1.22, 0.09, 11.7, 11.9, 12.0], "optB88-vdW": [-0.95, 0.06, 12.0, 12.2, 12.2], "RPBE": [-0.67, 0.01, 12.6, 12.6, 12.7], "bonds_at_the_saddle": "Mo–C 2.49 Å", "log10_prefactor": 12.7}, {"step": "Mo(CO)5* → Mo(CO)4* + CO*", "rev-vdW-DF2": [-0.93, 0.13, 11.1, 11.4, 11.6], "r²SCAN+rVV10": [-1.0, 0.17, 10.6, 11.0, 11.3], "optB88-vdW": [-0.92, 0.07, 11.7, 11.9, 12.0], "RPBE": [-1.14, 0.0, 13.0, 13.1, 13.1], "bonds_at_the_saddle": "Mo–C 2.75 Å", "log10_prefactor": 12.5}, {"step": "Mo(CO)4* → Mo(CO)3* + CO*", "rev-vdW-DF2": [-0.21, 0.06, 12.3, 12.4, 12.5], "r²SCAN+rVV10": [-0.11, 0.07, 12.2, 12.4, 12.5], "optB88-vdW": [-0.22, 0.05, 12.4, 12.5, 12.6], "RPBE": [-0.68, 0.01, 12.9, 12.9, 12.9], "bonds_at_the_saddle": "Mo–C 2.78 Å", "log10_prefactor": 13.0}, {"step": "Mo(CO)3* → Mo(CO)2* + CO*", "rev-vdW-DF2": [-0.11, 0.19, 9.7, 9.8, 10.0], "r²SCAN+rVV10": [-0.17, 0.01, 11.6, 11.5, 11.4], "optB88-vdW": [0.08, 0.32, 8.3, 8.7, 9.0], "RPBE": [0.66, 0.96, 1.4, 3.0, 4.2], "bonds_at_the_saddle": "Mo–C 2.60 Å", "log10_prefactor": 11.5}, {"step": "Mo(CO)2* → Mo(CO)* + CO*", "rev-vdW-DF2": [0.11, 0.39, 9.4, 10.2, 10.7], "r²SCAN+rVV10": [0.08, 0.34, 9.9, 10.6, 11.0], "optB88-vdW": [0.12, 0.36, 9.8, 10.4, 10.9], "RPBE": [0.05, 0.28, 10.5, 11.1, 11.5], "bonds_at_the_saddle": "Mo–C 3.41 Å", "log10_prefactor": 13.6}, {"step": "Mo(CO)* → Mo* + CO*", "rev-vdW-DF2": [-0.26, 0.13, 11.1, 11.3, 11.5], "r²SCAN+rVV10": [-0.15, 0.2, 10.3, 10.7, 11.0], "optB88-vdW": [-0.23, 0.13, 11.1, 11.3, 11.5], "RPBE": [-0.24, 0.17, 10.7, 11.0, 11.2], "bonds_at_the_saddle": "Mo–C 2.43 Å", "log10_prefactor": 12.5}, {"step": "CO* + O* → CO2*", "times": "6", "rev-vdW-DF2": [0.59, 1.16, 0.4, 2.6, 4.1], "r²SCAN+rVV10": [0.58, 1.12, 0.9, 2.9, 4.4], "optB88-vdW": [0.52, 1.18, 0.2, 2.4, 4.0], "RPBE": [0.25, 1.17, 0.3, 2.5, 4.0], "bonds_at_the_saddle": "O–C 1.57 Å", "log10_prefactor": 12.8}, {"step": "CO2* → CO2(g)", "times": "6", "rev-vdW-DF2": [2.0, 2.0, -4.9, -1.3, 1.3], "r²SCAN+rVV10": [2.23, 2.23, -7.4, -3.3, -0.4], "optB88-vdW": [2.03, 2.03, -5.2, -1.5, 1.1], "RPBE": [1.29, 1.29, 2.6, 5.0, 6.6], "log10_prefactor": 16.4}, {"step": "Mo* → Mo(s)", "reaction_energy_eV": {"rev-vdW-DF2": -0.21, "r²SCAN+rVV10": -0.24, "optB88-vdW": -0.19, "RPBE": -0.17}}]}, {"dose": "H2O", "sum": "6 H2O(g) → 6 H2(g) + 6 O*", "steps": [{"step": "H2O(g) → H2O*", "times": "6", "rev-vdW-DF2": [-0.77, 0.0, 5.3, 5.2, 5.2], "r²SCAN+rVV10": [-0.89, 0.0, 5.3, 5.2, 5.2], "optB88-vdW": [-0.77, 0.0, 5.3, 5.2, 5.2], "RPBE": [-0.41, 0.0, 5.3, 5.2, 5.2]}, {"step": "H2* → H2(g)", "times": "6", "rev-vdW-DF2": [0.22, 0.22, 12.4, 12.7, 12.9], "r²SCAN+rVV10": [0.3, 0.3, 11.6, 12.0, 12.3], "optB88-vdW": [0.19, 0.19, 12.8, 13.0, 13.1], "RPBE": [0.03, 0.03, 13.0, 13.1, 13.1], "log10_prefactor": 14.7}, {"step": "H2O* + O* → 2 OH*", "times": "6", "rev-vdW-DF2": [-0.44, 0.0, 13.0, 13.1, 13.1], "r²SCAN+rVV10": [-0.56, 0.0, 13.0, 13.1, 13.1], "optB88-vdW": [-0.51, 0.0, 13.0, 13.1, 13.1], "RPBE": [-0.54, 0.0, 13.0, 13.1, 13.1], "bonds_at_the_saddle": "O–H 1.13 Å, H–O 1.32 Å", "log10_prefactor": 13.1}, {"step": "OH* → H* + O*", "times": "12", "rev-vdW-DF2": [-0.62, 0.87, 5.6, 7.0, 7.9], "r²SCAN+rVV10": [-0.64, 0.98, 4.5, 6.0, 7.1], "optB88-vdW": [-0.6, 0.94, 4.9, 6.4, 7.4], "RPBE": [-0.4, 1.01, 4.2, 5.7, 6.9], "bonds_at_the_saddle": "O–H 1.35 Å", "log10_prefactor": 14.6}, {"step": "2 H* → H2*", "times": "6", "rev-vdW-DF2": [0.9, 1.0, 2.9, 4.7, 6.0], "r²SCAN+rVV10": [1.05, 1.12, 1.6, 3.7, 5.1], "optB88-vdW": [0.91, 1.03, 2.6, 4.5, 5.8], "RPBE": [0.9, 1.0, 2.9, 4.7, 6.0], "bonds_at_the_saddle": "H–H 1.21 Å", "log10_prefactor": 13.5}]}]}, "competing_reactions": {"fastest_steps_of_each_reactant_and_ligand": {"Mo(CO)6*": [{"step": "Mo(CO)6* → Mo(CO)5* + CO*", "values": "as above"}, {"step": "Mo(CO)6* → Mo(CO)6(g)", "rev-vdW-DF2": [4.41, 4.41, -27.4, -19.1, -13.3], "r²SCAN+rVV10": [5.01, 5.01, -33.8, -24.4, -17.8], "optB88-vdW": [4.12, 4.12, -24.3, -16.6, -11.2], "RPBE": [1.82, 1.82, 0.2, 3.7, 6.1], "log10_prefactor": 19.7}], "H2O*": [{"step": "H2O* + O* → 2 OH*", "values": "as above"}, {"step": "H2O* → OH* + H*", "rev-vdW-DF2": [-1.06, 0.47, 9.2, 9.8, 10.2], "r²SCAN+rVV10": [-1.2, 0.54, 8.5, 9.2, 9.7], "optB88-vdW": [-1.12, 0.47, 9.2, 9.8, 10.2], "RPBE": [-0.94, 0.56, 8.2, 8.9, 9.5], "bonds_at_the_saddle": "O–H 1.32 Å", "log10_prefactor": 13.9}, {"step": "H2O* → H2O(g)", "rev-vdW-DF2": [0.77, 0.77, 7.4, 8.6, 9.5], "r²SCAN+rVV10": [0.89, 0.89, 6.1, 7.6, 8.6], "optB88-vdW": [0.77, 0.77, 7.4, 8.7, 9.5], "RPBE": [0.41, 0.41, 11.2, 11.8, 12.2], "log10_prefactor": 15.4}], "CO*": [{"step": "CO* → C* + O*", "rev-vdW-DF2": [-0.9, 0.64, 6.4, 7.5, 8.3], "r²SCAN+rVV10": [-0.99, 0.66, 6.3, 7.4, 8.2], "optB88-vdW": [-0.9, 0.64, 6.4, 7.5, 8.3], "RPBE": [-0.62, 0.81, 4.6, 6.0, 7.0], "bonds_at_the_saddle": "C–O 1.76 Å", "log10_prefactor": 13.2}, {"step": "CO* → CO(g)", "rev-vdW-DF2": [2.03, 2.03, -5.0, -1.3, 1.3], "r²SCAN+rVV10": [2.18, 2.18, -6.6, -2.6, 0.1], "optB88-vdW": [1.92, 1.92, -3.8, -0.3, 2.1], "RPBE": [1.42, 1.42, 1.5, 4.0, 5.8], "log10_prefactor": 16.6}]}, "the_precursor_alone": {"about": "One dose and purge of the precursor on the clean face at 400 °C, in rev-vdW-DF2's simulation.", "gases_given_off_less_taken_up_per_nm2": {"CO(g)": 3200, "Mo(CO)6(g)": -540, "CO2(g)": 0.78}, "left_on_each_nm2": {"O*": 4.8, "C2*": 2.8, "Mo*": 0.97}, "one_of_its_routes": "Mo(CO)6(g) → Mo(s) + 6 CO(g)", "steps": [{"step": "Mo(CO)6(g) → Mo(CO)6*", "values": "as above"}, {"step": "Mo(CO)6* → Mo(CO)5* + CO*", "values": "as above"}, {"step": "Mo(CO)5* → Mo(CO)4* + CO*", "values": "as above"}, {"step": "Mo(CO)4* → Mo(CO)3* + CO*", "values": "as above"}, {"step": "Mo(CO)3* → Mo(CO)2* + CO*", "values": "as above"}, {"step": "Mo(CO)2* → Mo(CO)* + CO*", "values": "as above"}, {"step": "Mo(CO)* → Mo* + CO*", "values": "as above"}, {"step": "CO* → CO(g)", "times": "6", "values": "as above"}, {"step": "Mo* → Mo(s)", "values": "as above"}]}, "by_thermodynamics": {"about": "Each reactant's most favourable overall reaction by itself or with the film, whatever its rate, among the calculated solids and this network's gases, by rev-vdW-DF2's free energy at 300 °C.", "Mo(CO)6": {"reaction": "14 Mo(s) + Mo(CO)6(g) → 6 Mo2C(s) + 3 MoO2(s)", "electronic energy, and free energy at 200, 300 and 400 °C with each gas at 1 bar, in eV": {"rev-vdW-DF2": [-12.88, -11.18, -10.78, -10.4], "r²SCAN+rVV10": [-13.41, -11.72, -11.31, -10.93], "optB88-vdW": [-13.02, -11.33, -10.93, -10.54], "RPBE": [-7.84, -6.15, -5.75, -5.36]}, "agreement": "The functionals agree on the sign at 300 °C, where they differ by up to 5.56 eV, or 57% of its mean size."}, "H2O": {"reaction": "1/2 Mo(s) + H2O(g) → 1/2 MoO2(s) + H2(g)", "electronic energy, and free energy at 200, 300 and 400 °C with each gas at 1 bar, in eV": {"rev-vdW-DF2": [-0.71, -0.67, -0.63, -0.59], "r²SCAN+rVV10": [-0.76, -0.72, -0.67, -0.63], "optB88-vdW": [-0.9, -0.86, -0.81, -0.77], "RPBE": [-0.23, -0.19, -0.15, -0.11]}, "agreement": "The functionals agree on the sign at 300 °C, where they differ by up to 0.66 eV, or 117% of its mean size."}}, "decomposition_in_the_gas": {"method": "Single points in Gaussian bases in our DFT code, on PBE0-D3(BJ) structures, for the single steps that a search with the learned potential OrbMol-v2 found likeliest. Saddles have transition-state theory's rates, and bonds that break without one a ceiling, from rejoining at every collision. The rates are for 10 Pa of the vapour in 100 Pa of N2, and are forward ones alone, so less is lost where the products rejoin. Surfaces, chains and routes of several steps aren't counted, and can be far faster. Against 5 measured rates of silanes' and aluminium alkyls' eliminations at high pressure, the rates were off by a mean factor of 18.1 in ωB97M-V, 19.8 in PBE0-D3(BJ) and 86.0 in r²SCAN-D4. As free-energy barriers, in ωB97M-V, 8 differences between them of over 0.2 eV (0.68 on average) were 29% off, and 100% had the right sign. So ωB97M-V missed our pass mark (tenfold, with differences under 50% off and 85% right in sign). No transition metal's rate was checked, nor the slowing at low pressure. These rates aren't in the simulation.", "Mo(CO)6": {"fastest_at_400_°C": "Mo(CO)6 → Mo(CO)5 + CO", "log10 of a ceiling on the calculated channels' forward rate per second at 200, 300 and 400 °C": {"ωB97M-V": [1.6, 4.4, 5.6], "PBE0-D3(BJ)": [0.0, 3.2, 5.1], "r²SCAN-D4": [0.0, 3.2, 5.1], "ωB97M(2)": [0.3, 3.5, 5.2], "CCSD(T)": [1.2, 4.1, 5.5]}}, "H2O": {"fastest_at_400_°C": "H2O → OH + H", "log10 of a ceiling on the calculated channels' forward rate per second at 200, 300 and 400 °C": {"ωB97M-V": [-45.4, -36.0, -29.4], "PBE0-D3(BJ)": [-44.1, -35.0, -28.5], "r²SCAN-D4": [-44.1, -34.9, -28.5], "ωB97M(2)": [-45.7, -36.3, -29.6], "CCSD(T)": [-45.7, -36.3, -29.6]}}}}, "simulated_growth": {"about": "Simulated every 25 °C. Growth is the metal's atoms a nm² in the last cycle, and counts from 0.15. It's unlimited, as in chemical vapour deposition, if it's over 30 or if a dose of the precursor by itself still deposits over a quarter as much after 200 to 1,900 s of it, on the shared steps, which lack any traps or routes that this cycle's add. That deposit may then still be changing, by tenfold or more. What one reactant deposits otherwise is named at about that share, and etching is a net loss of the metal. Such rates assume an endless supply of gas. Self-limited growth needn't be saturated, since the cycle may clear the residues that stop a reactant by itself. A window is where growth is self-limited, the metal's share of the deposit is within 9 at.% of the film's, the precursor doesn't go on depositing with its residues, and no foreign solid is named. One is named only if it's favoured at the end of every dose (in unlimited growth, of the precursor's), among the elements and the incomplete set of compounds, nearly all binary, that were calculated. The face also has to hold over one atom a nm² of each of its foreign elements, even if only in whole ligands, so a solid may be favoured within a window too. Of several, the one that gains most for each of its atoms is named, though another may be more stable. Wherever growth passed those tests as self-limited, up to five cycles were also run with the precursor's dose 100 times as long, and likewise with that of any co-reactant with Al or Zn. The precursor's part of a deposit is its metal, and that co-reactant's is all the rest. Unless that part was then under 4.5 atoms a nm², or under 7.5 times the usual growth, whole runs followed with the dose 10 and 100 times as long, and one that swings gives its mean. A rise from one length to the next is steep if each usual dose's length adds over 0.15 atoms a nm², and over a quarter of the usual growth. Growth doesn't count as self-limited where that part passes 45 atoms a nm² (80 for the precursor on a metal, with a co-reactant of Si or B, or with one of Al or Zn where the precursor alone deposits under 0.15) with or after a steep rise, even if it then levels off. Where the hundredfold dose gave under 45, but over 13.5 and over 22.5 times the usual growth, a dose 1,000 times as long was run too, which counts only if its own rise is steep. All those runs start from the clean face, which a longer dose can poison sooner, so a rise can be missed. The amounts are given up to 400 °C, and not for the further runs. All four functionals put every checked deposition from a halide, a carbonyl or RuO4 too far uphill, by about half of its enthalpy's mean size, so a lack of growth, or etching, may be false even where they agree.", "doubt": "At 200 °C in RPBE the deposit rises in step with the precursor's dose, though the precursor alone deposits almost nothing. That run has only the shared steps, and may crowd the precursor's own O, N or Si differently, so either result may be false. The precursor's carbon has no sink in the model's main runs, so any that stays shuts the face, and limits the growth by assumption. A lack of deposition by the precursor alone, or a window's upper end, is therefore no sign that it's stable. In the other limit, if its carbon can also become graphite with no barrier, which may be too easy, the precursor alone first goes on depositing at 100 °C in rev-vdW-DF2. Only bare C atoms and chains become graphite, so any other fragments can jam the face, and delay that by over 100 K. In r²SCAN+rVV10 the equations couldn't be integrated at some temperatures up to 400 °C, which count as giving no growth. Near or below the simulated amounts of O*, DFT's layers rebuild the face or react, so their saturation is unsure, and a real face may go on reacting.", "rev-vdW-DF2": {"outcomes": {"50 °C": "no growth of Mo, with solid Mo2C favoured", "75 °C": "unlimited growth, with solid MoC favoured", "100 °C": "no growth of Mo, with solid MoO2 favoured; the precursor by itself deposits more if its residues can form Mo2C", "125 to 650 °C": "unlimited growth, with solid MoC favoured; the precursor by itself deposits more if its residues can form Mo2C"}, "°C": [100, 150, 200, 250, 300, 350, 400], "Mo in a cycle": [0.11, 4.9, 330, 4500, 3900, 330, 350], "Mo from the precursor alone, with no sink for its carbon": [0.16, 2.2, 3.1, 27, 50, 29, 18], "the same if its residues can form solids": [0.72, 13, 310, 3900, 35000, 130000, 110000], "Mo from the precursor alone, if its residues can form solids, and its carbon graphite, with no barrier": [0.73, 14, 320, 4600, 42000, 130000, 110000], "still_changing_in_the_last_cycle": "75 °C", "earlier_cycles_that_did_grow_where_the_last_doesn't,_if_ten_or_more": {"100 °C": 18}, "C left in broken ligands by its first dose": [3.2, 5.4, 5.5, 6.4, 6.5, 5.7, 5.6], "at_50_°C_where_the_cycles_give_no_growth": {"left_on_each_nm2": {"O*": 12, "H*": 5.3, "C2*": 4.2, "Mo(CO)3*": 0.8}, "most_limiting_step": "Mo(CO)2* → Mo(CO)* + CO*, in the dose and purge of H2O. Its barrier on the bare face is 0.39 eV. Made ten times faster both ways, it raises the growth a few cycles later from 0.052 to 0.12, the most of 11 tried that pile up no residue. Over the last 20 of 200 more cycles the mean growth is 0.12 with that haste, and 0.052 without."}}, "r²SCAN+rVV10": {"outcomes": {"50 °C": "no growth of Mo, with solid MoC favoured", "75 °C": "no growth of Mo, with solid Mo2C favoured", "100 to 125 °C": "no growth of Mo, with solid MoO2 favoured; the precursor by itself deposits more if its residues can form Mo2C", "150 °C": "unlimited growth, with solid C favoured; the precursor by itself deposits more if its residues can form Mo2C", "175 to 300 °C": "unlimited growth, with solid MoC favoured; the precursor by itself deposits more if its residues can form Mo2C", "325 to 350 °C": "unlimited growth, with solid C favoured; the precursor by itself deposits more if its residues can form Mo2C", "375 °C": "the equations couldn't be integrated", "400 to 425 °C": "unlimited growth, with solid C favoured; the precursor by itself deposits more if its residues can form Mo2C", "450 to 650 °C": "unlimited growth, with solid MoC favoured; the precursor by itself deposits more if its residues can form Mo2C"}, "°C": [100, 150, 200, 250, 300, 350, 400], "Mo in a cycle": [0.045, 0.93, 46, 1500, 5300, 2000, 120], "Mo from the precursor alone, with no sink for its carbon": [0.1, 0.5, 4.0, 0.75, 6.4, 14, 13], "the same if its residues can form solids": [0.15, 5.0, 82, 1300, 3300, 66000, 120000], "Mo from the precursor alone, if its residues can form solids, and its carbon graphite, with no barrier": [0.15, 5.6, 91, 1500, 16000, 120000, 120000], "earlier_cycles_that_did_grow_where_the_last_doesn't,_if_ten_or_more": {"100 °C": 11, "125 °C": 25}, "C left in broken ligands by its first dose": [1.5, 5.5, 5.6, 6.8, 9.9, 11, 10], "at_125_°C_where_the_cycles_give_no_growth": {"left_on_each_nm2": {"O*": 12, "H*": 5.7, "C2*": 5.6, "CO2*": 0.2}, "most_limiting_step": "CO* → CO(g), in the dose and purge of Mo(CO)6. Its barrier on the bare face is 2.18 eV. Made ten times faster both ways, it raises the growth a few cycles later from 0.15 to 0.26, the most of 8 tried that pile up no residue. Over the last 20 of 200 more cycles the mean growth is 0.27 with that haste, and 0.14 without."}}, "optB88-vdW": {"outcomes": {"50 °C": "no growth of Mo, with solid MoO2 favoured", "75 °C": "self-limited growth, with solid MoO2 favoured", "100 to 125 °C": "unlimited growth, with solid C favoured; the precursor by itself deposits more if its residues can form MoO2", "150 to 175 °C": "unlimited growth, with solid C favoured; the precursor by itself deposits more if its residues can form Mo2C", "200 to 300 °C": "unlimited growth, with solid MoC favoured; the precursor by itself deposits more if its residues can form Mo2C", "325 to 425 °C": "unlimited growth, with solid C favoured; the precursor by itself deposits more if its residues can form Mo2C", "450 to 625 °C": "unlimited growth, with solid MoC favoured; the precursor by itself deposits more if its residues can form Mo2C", "650 °C": "unlimited growth, with solid MoC favoured"}, "°C": [100, 150, 200, 250, 300, 350, 400], "Mo in a cycle": [0.15, 3.6, 190, 3000, 9500, 1200, 760], "Mo from the precursor alone, with no sink for its carbon": [0.16, 1.1, 2.0, 41, 160, 100, 57], "the same if its residues can form solids": [0.42, 8.8, 190, 3000, 28000, 120000, 120000], "Mo from the precursor alone, if its residues can form solids, and its carbon graphite, with no barrier": [0.42, 8.8, 190, 3000, 28000, 120000, 120000], "still_changing_in_the_last_cycle": "100 °C", "C left in broken ligands by its first dose": [2.3, 5.3, 5.3, 5.4, 5.5, 5.3, 5.1], "at_50_°C_where_the_cycles_give_no_growth": {"left_on_each_nm2": {"O*": 12, "C2*": 4.0, "H*": 1.4, "Mo(CO)3*": 0.96}, "most_limiting_step": "CO* → CO(g), in the dose and purge of Mo(CO)6. Its barrier on the bare face is 1.92 eV. Made ten times faster both ways, it raises the growth a few cycles later from 0.002 to 0.021, the most of 2 tried that pile up no residue. Over the last 20 of 200 more cycles the mean growth is 0.02 with that haste, and 0.002 without."}}, "RPBE": {"outcomes": {"50 to 75 °C": "no growth of Mo, with solid Mo2C favoured", "100 °C": "no growth of Mo", "125 to 175 °C": "no growth of Mo, with solid Mo2C favoured", "200 to 225 °C": "growth, with solid Mo2C favoured; the deposit rises steeply with a longer dose of Mo(CO)6, to several layers", "250 to 650 °C": "unlimited growth, with solid Mo2C favoured"}, "°C": [100, 150, 200, 250, 300, 350, 400], "Mo in a cycle": [0.14, 0.03, 1.3, 300, 5000, 5500, 3700], "Mo from the precursor alone, with no sink for its carbon": [0, 0.0063, 0.07, 0.17, 1.1, 5.0, 22], "the same if its residues can form solids": [0, 0.01, 0.11, 0.48, 0.17, 0.1, 0.28], "Mo from the precursor alone, if its residues can form solids, and its carbon graphite, with no barrier": [0, 0.011, 0.12, 0.31, 0.15, 0.098, 0.3], "atoms a nm² in a cycle with longer doses of Mo(CO)6": {"200 °C": {"times as long": [1, 10, 100], "Mo": [1.3, 9.6, 140]}, "225 °C": {"times as long": [1, 10, 100], "Mo": [22, 200, 2100]}}, "still_changing_in_the_last_cycle": "100 and 150 °C", "earlier_cycles_that_did_grow_where_the_last_doesn't,_if_ten_or_more": {"100 °C": 83, "125 °C": 11, "150 °C": 15, "175 °C": 69}, "C left in broken ligands by its first dose": [0.63, 4.9, 4.9, 4.9, 4.9, 4.8, 4.8], "at_175_°C_where_the_cycles_give_no_growth": {"left_on_each_nm2": {"O*": 10, "C2*": 5.5, "Mo*": 0.44, "C*": 0.14}, "most_limiting_step": "Mo(CO)3* → Mo(CO)2* + CO*, in the dose and purge of Mo(CO)6. Its barrier on the bare face is 0.96 eV. Made ten times faster both ways, it raises the growth a few cycles later from 0.14 to 0.42, the most of 11 tried that pile up no residue. Over the last 20 of 200 more cycles the mean growth is 0.38 with that haste, and 0.14 without."}}, "rev-vdW-DF2, if every adsorbate crowds every other": {"50 to 75 °C": "no growth of Mo, with solid MoC favoured", "100 °C": "no growth of Mo, with solid MoC favoured; the precursor by itself deposits more if its residues can form Mo2C", "125 to 200 °C": "no growth of Mo, with solid C favoured; the precursor by itself deposits more if its residues can form Mo2C", "225 to 250 °C": "no growth of Mo, with solid MoO2 favoured; the precursor by itself deposits more if its residues can form Mo2C", "275 °C": "unlimited growth, with solid MoC favoured; the precursor by itself deposits more if its residues can form Mo2C", "300 to 650 °C": "no growth of Mo, with solid MoO2 favoured; the precursor by itself deposits more if its residues can form Mo2C"}}, "one_simulated_cycle": {"about": "Cycle 100 of rev-vdW-DF2's simulation at 75 °C, on each nm². Only the largest amounts are given.", "doses": [{"dose": "Mo(CO)6", "gases_given_off_less_taken_up": {"CO(g)": 0.48, "CO2(g)": 0.45, "Mo(CO)6(g)": -0.16, "H2(g)": 0.13}, "left_after_its_purge": {"O*": 11, "C2*": 5.3, "H*": 2.8, "CCO*": 0.27, "CO2*": 0.26, "CO*": 0.082}}, {"dose": "H2O", "gases_given_off_less_taken_up": {"H2O(g)": -0.48, "H2(g)": 0.36, "CO2(g)": 0.035}, "left_after_its_purge": {"O*": 12, "C2*": 5.3, "H*": 3.1, "CO2*": 0.35, "CCO*": 0.27}}]}, "simulated_window_up_to_400_°C": {"rev-vdW-DF2": "none", "r²SCAN+rVV10": "none", "optB88-vdW": "none", "RPBE": "none", "agreement": "No functional has one.", "rev-vdW-DF2, if every adsorbate crowds every other": "none", "self-limited growth, without the window's other conditions": {"rev-vdW-DF2": "none", "r²SCAN+rVV10": "none", "optB88-vdW": "75 °C", "RPBE": "none"}}}